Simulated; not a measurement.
{"material": "amorphous Ti₀.₇Zr₀.₃O₂ on 4H-SiC", "family": "amorphous insulators on GaN and silicon carbide", "design": {"channel": "4H-SiC", "host": "Ti", "guest": "Zr", "share": 0.3, "nitrogen": 0}, "what": "one cell of amorphous Ti₀.₇Zr₀.₃O₂", "formula": "Ti24Zr10O68", "method": "Quenched from the melt with the learned potential PET-MAD, which also gave the vibrations, and relaxed with its cell in r²SCAN (our DFT code). The gap with vibrations is from one snapshot, so its difference from the gap at rest is noisy. A gap is at Γ. It passes over one filled level for every 20 anions, and up to as many empty ones that are spread over fewer than ten atoms. The number of empty levels that are passed over is 0 in r²SCAN, 0 in HSE06, and in dielectric-dependent PBE0 0 at rest and 3 in the snapshot. So those four gaps may not all end on the same level. With no empty level passed over in each, and the same filled ones, the gaps would be 3.37, 4.56, 5.15 and 4.77 eV. Our DFT code is version 0.2.0, and VASP is version 6.6.1, in our patched build r10. PET-MAD gives forces in two ways, as the gradient of its energy and by a quicker direct prediction, which needn't agree with it. This cell was quenched with the gradient, and the glasses in the method's own check against measurements with the direct forces. The optical permittivity is from r²SCAN in VASP.", "check_against_measurements": {"summary": "Barriers for holes were compared with 18 photoemission values from three groups, mostly of simple oxides on GaN. A change of insulator within one group's values was 0.63 eV off, against 1.03 eV for predicting no change, but among the metal oxides alone it was hardly better than predicting no change. Barriers for electrons failed the same check (1.6 eV off, no better than no change), and oxynitrides, the interface's own dipole and the other properties are unchecked.", "properties": {"barrier for holes": {"bar": "missed, with an error in a change of 0.63 eV, where 0.5 was allowed and predicting no change gives 1.03", "least_change_taken_as_resolved": "0.65 eV"}}, "failed": {"barrier for electrons": "an error in a change of 1.63 eV, against a bar of 0.50 and 1.60 for predicting no change"}}, "known_limit": "Against 12 measured cases on GaN and SiC, ten of this method's conduction edges were within about 0.8 eV, as often high as low. MgO's was about 3 eV too low, and that of an oxide of Al and Ti 1.5 eV too high. So a change in the barrier for electrons between insulators was no better than predicting none.", "caveats": ["By our own rule, a cell is partly crystallised if its cations' strongest Bragg peak is over half a perfect crystal's. Glassy ones have 0.15 to 0.4 of it, and some lie between.", "The hybrid's gaps of these glasses can miss those of real films by about 2 eV either way. Silica's is 9.9 eV against a measured 8.9 (Afanas'ev and Stesmans, 2000), and MgO's barriers on GaN are 2.3 eV for holes and 0.1 for electrons, against a measured 1.2 and 2.8 (Supardan and colleagues, 2019)."], "quench_ps": 13.8, "partly_crystallised": false, "density_g_cm3": 3.646, "optical_permittivity_zz": 4.314, "gap_ev": {"r2scan": 3.368, "hse06": 4.561, "dielectric_dependent_pbe0": 5.153, "dielectric_dependent_pbe0_with_vibrations": 5.12}, "cations": {"Ti": {"anions_around": 4.958, "median_bond_angstrom": 1.882}, "Zr": {"anions_around": 6.3, "median_bond_angstrom": 2.114}}, "largest_force_left_ev_angstrom": 0.059, "structure_from_learned_potential": {"lattice_angstrom": [[11.289, 0.0, 0.0], [0.0, 11.289, 0.0], [0.0, 0.0, 11.289]], "sites_fractional": [["O", 0.5428, 0.2155, 0.3433], ["O", 0.2135, 0.2527, 0.8895], ["O", 0.0698, 0.0006, 0.5478], ["O", 0.0899, 0.8023, 0.241], ["Ti", 0.0309, 0.1417, 0.4473], ["Zr", 0.6232, 0.7141, 0.0411], ["O", 0.6963, 0.5486, 0.6366], ["Ti", 0.9442, 0.5634, 0.4339], ["O", 0.8555, 0.4693, 0.7861], ["O", 0.4233, 0.0334, 0.5318], ["Ti", 0.7291, 0.8788, 0.2623], ["O", 0.2582, 0.9968, 0.6994], ["Zr", 0.2281, 0.7131, 0.3255], ["O", 0.3802, 0.8411, 0.8376], ["O", 0.9577, 0.4832, 0.2929], ["Ti", 0.4406, 0.5695, 0.8584], ["Ti", 0.2464, 0.2756, 0.5742], ["Ti", 0.7598, 0.2322, 0.5212], ["O", 0.6511, 0.8035, 0.5665], ["Ti", 0.9478, 0.8914, 0.7348], ["O", 0.3459, 0.2073, 0.684], ["Zr", 0.7543, 0.9386, 0.5311], ["O", 0.6368, 0.9571, 0.3729], ["Ti", 0.0692, 0.9754, 0.1656], ["O", 0.7931, 0.3494, 0.4104], ["O", 0.3261, 0.4544, 0.979], ["O", 0.7851, 0.5931, 0.4288], ["O", 0.2936, 0.5636, 0.7899], ["O", 0.5277, 0.4429, 0.8103], ["O", 0.0556, 0.6821, 0.4315], ["O", 0.6372, 0.345, 0.5709], ["O", 0.98, 0.6151, 0.0393], ["O", 0.2248, 0.9773, 0.1406], ["Ti", 0.5054, 0.9248, 0.8823], ["O", 0.0642, 0.253, 0.5667], ["O", 0.9204, 0.3501, 0.0789], ["O", 0.9427, 0.0188, 0.8521], ["O", 0.4366, 0.0852, 0.8636], ["O", 0.6602, 0.7464, 0.2095], ["O", 0.1837, 0.3837, 0.6895], ["Zr", 0.685, 0.3952, 0.7495], ["Ti", 0.556, 0.3183, 0.2282], ["Ti", 0.2731, 0.4584, 0.1302], ["Ti", 0.3728, 0.9224, 0.1705], ["O", 0.4759, 0.9122, 0.0504], ["O", 0.6564, 0.2076, 0.7678], ["O", 0.7737, 0.9644, 0.1416], ["Zr", 0.5224, 0.1186, 0.6877], ["O", 0.7419, 0.5976, 0.9986], ["Ti", 0.5154, 0.0646, 0.4019], ["Zr", 0.0606, 0.2519, 0.0023], ["O", 0.3655, 0.7822, 0.2453], ["O", 0.5502, 0.2498, 0.0768], ["O", 0.5202, 0.57, 0.4986], ["O", 0.2219, 0.1427, 0.4684], ["O", 0.8693, 0.8076, 0.8385], ["O", 0.2201, 0.8567, 0.4509], ["O", 0.2975, 0.567, 0.3925], ["Ti", 0.2815, 0.115, 0.826], ["Ti", 0.0838, 0.7191, 0.0852], ["O", 0.1979, 0.0095, 0.912], ["O", 0.9961, 0.2437, 0.317], ["O", 0.3981, 0.4059, 0.2325], ["Ti", 0.2208, 0.4311, 0.8462], ["O", 0.9048, 0.8397, 0.5798], ["O", 0.1978, 0.605, 0.1677], ["O", 0.3534, 0.3573, 0.4881], ["O", 0.6419, 0.1079, 0.5382], ["Ti", 0.589, 0.666, 0.6177], ["Zr", 0.9953, 0.3735, 0.7015], ["O", 0.7654, 0.1114, 0.9512], ["O", 0.8477, 0.8682, 0.3722], ["O", 0.959, 0.2435, 0.8424], ["O", 0.729, 0.3008, 0.1927], ["O", 0.8161, 0.0211, 0.6841], ["O", 0.8659, 0.113, 0.4695], ["Zr", 0.0221, 0.8631, 0.4361], ["O", 0.1841, 0.7611, 0.9692], ["O", 0.7276, 0.3638, 0.9363], ["Ti", 0.7044, 0.2453, 0.0363], ["O", 0.0653, 0.4444, 0.8813], ["Zr", 0.8367, 0.9302, 0.9711], ["O", 0.8396, 0.2697, 0.6601], ["O", 0.9834, 0.8676, 0.0627], ["O", 0.6608, 0.8559, 0.9377], ["O", 0.4214, 0.024, 0.2834], ["O", 0.1644, 0.3478, 0.117], ["Ti", 0.4191, 0.4718, 0.3992], ["Ti", 0.6781, 0.4786, 0.4677], ["Zr", 0.8767, 0.4924, 0.9619], ["Ti", 0.8318, 0.1421, 0.7953], ["O", 0.5756, 0.965, 0.7377], ["Ti", 0.8939, 0.3433, 0.2562], ["O", 0.5868, 0.4514, 0.3307], ["O", 0.0188, 0.1088, 0.0883], ["O", 0.52, 0.6752, 0.7586], ["O", 0.0429, 0.0125, 0.324], ["O", 0.9721, 0.4822, 0.5646], ["Ti", 0.216, 0.8616, 0.846], ["O", 0.4763, 0.6341, 0.0027], ["Ti", 0.2481, 0.9949, 0.5395], ["O", 0.0975, 0.8287, 0.7439]]}, "structure_after_r2scan": {"lattice_angstrom": [[11.148, 0.063, 0.099], [0.063, 11.606, -0.177], [0.099, -0.177, 11.089]], "sites_fractional": [["O", 0.5221, 0.2053, 0.3415], ["O", 0.2152, 0.2461, 0.8941], ["O", 0.0553, 0.0039, 0.5379], ["O", 0.1021, 0.81, 0.2265], ["Ti", 0.027, 0.1409, 0.4403], ["Zr", 0.6104, 0.7203, 0.011], ["O", 0.6933, 0.5433, 0.6569], ["Ti", 0.9402, 0.5693, 0.4401], ["O", 0.8619, 0.4707, 0.7945], ["O", 0.4081, 0.0087, 0.4859], ["Ti", 0.7276, 0.8755, 0.2549], ["O", 0.2429, 0.026, 0.6858], ["Zr", 0.2273, 0.7156, 0.3226], ["O", 0.3819, 0.8474, 0.7806], ["O", 0.9546, 0.481, 0.3024], ["Ti", 0.4374, 0.5501, 0.8927], ["Ti", 0.2439, 0.265, 0.5721], ["Ti", 0.7573, 0.2298, 0.527], ["O", 0.6338, 0.7768, 0.6023], ["Ti", 0.9533, 0.9094, 0.7177], ["O", 0.3599, 0.2128, 0.6802], ["Zr", 0.7105, 0.9305, 0.5768], ["O", 0.6569, 0.942, 0.4017], ["Ti", 0.0859, 0.9803, 0.1555], ["O", 0.7863, 0.3479, 0.4223], ["O", 0.3308, 0.4393, 0.985], ["O", 0.7752, 0.5825, 0.4425], ["O", 0.2978, 0.5558, 0.8034], ["O", 0.5257, 0.4356, 0.821], ["O", 0.0482, 0.6877, 0.4221], ["O", 0.6293, 0.3392, 0.5918], ["O", 0.978, 0.6281, 0.0431], ["O", 0.2484, 0.9875, 0.1566], ["Ti", 0.5049, 0.9216, 0.8558], ["O", 0.0625, 0.2513, 0.5666], ["O", 0.9206, 0.3583, 0.0888], ["O", 0.9546, 0.0282, 0.8451], ["O", 0.4421, 0.0789, 0.8577], ["O", 0.6454, 0.764, 0.18], ["O", 0.1858, 0.3757, 0.6924], ["Zr", 0.692, 0.3966, 0.766], ["Ti", 0.5451, 0.3129, 0.2369], ["Ti", 0.2743, 0.4629, 0.14], ["Ti", 0.3911, 0.9096, 0.1593], ["O", 0.4511, 0.8674, 0.01], ["O", 0.6607, 0.2148, 0.7943], ["O", 0.7785, 0.9668, 0.1396], ["Zr", 0.5315, 0.1476, 0.6982], ["O", 0.7435, 0.6106, 0.9823], ["Ti", 0.5257, 0.0511, 0.3889], ["Zr", 0.0637, 0.261, 0.013], ["O", 0.3689, 0.7868, 0.2481], ["O", 0.5437, 0.2523, 0.0783], ["O", 0.5076, 0.5572, 0.53], ["O", 0.2162, 0.139, 0.4551], ["O", 0.8713, 0.8285, 0.8192], ["O", 0.2048, 0.8561, 0.4443], ["O", 0.2989, 0.5751, 0.3915], ["Ti", 0.2797, 0.1097, 0.8265], ["Ti", 0.0896, 0.7275, 0.0747], ["O", 0.2128, 0.9978, 0.9122], ["O", 0.9942, 0.2444, 0.3116], ["O", 0.3952, 0.4056, 0.2409], ["Ti", 0.2249, 0.4248, 0.8486], ["O", 0.8811, 0.8563, 0.5643], ["O", 0.1999, 0.6098, 0.1617], ["O", 0.3331, 0.3579, 0.4848], ["O", 0.6291, 0.1154, 0.5378], ["Ti", 0.5743, 0.6498, 0.658], ["Zr", 0.9972, 0.3764, 0.7007], ["O", 0.779, 0.1198, 0.9605], ["O", 0.8612, 0.8221, 0.3188], ["O", 0.967, 0.2508, 0.8476], ["O", 0.7223, 0.2976, 0.1993], ["O", 0.8136, 0.0378, 0.6851], ["O", 0.8628, 0.1242, 0.4634], ["Zr", 0.0041, 0.8638, 0.4172], ["O", 0.197, 0.7555, 0.9533], ["O", 0.7292, 0.3755, 0.9532], ["Ti", 0.7, 0.2507, 0.0387], ["O", 0.0706, 0.4447, 0.8931], ["Zr", 0.8414, 0.9411, 0.9678], ["O", 0.8388, 0.2753, 0.6678], ["O", 0.9987, 0.8778, 0.0462], ["O", 0.6598, 0.8761, 0.9209], ["O", 0.5044, 0.9948, 0.2362], ["O", 0.1652, 0.3564, 0.1308], ["Ti", 0.4123, 0.4732, 0.4128], ["Ti", 0.6711, 0.4728, 0.4873], ["Zr", 0.8791, 0.5005, 0.9725], ["Ti", 0.8445, 0.1504, 0.8027], ["O", 0.581, 0.9788, 0.7107], ["Ti", 0.8886, 0.3447, 0.2644], ["O", 0.5777, 0.4404, 0.3509], ["O", 0.0376, 0.1123, 0.0833], ["O", 0.5338, 0.6714, 0.8198], ["O", 0.0341, 0.0127, 0.3118], ["O", 0.9783, 0.4879, 0.568], ["Ti", 0.223, 0.8552, 0.8328], ["O", 0.4765, 0.6109, 0.039], ["Ti", 0.2362, 0.9955, 0.5246], ["O", 0.1029, 0.8395, 0.7265]]}, "run_times": ["r²SCAN and HSE06 on the channel's crystal in our DFT code (8 atoms): 8 s on 16 vCPUs (Intel Xeon).", "melt and quench of the insulator on the channel with PET-MAD, 10 runs (279 atoms): 669 to 2,172 s each on 16 vCPUs (AMD EPYC, Intel Xeon).", "r²SCAN relaxation of the stack in our DFT code, 10 runs (375 atoms): 197 to 633 s each on 16 vCPUs (AMD EPYC, Intel Xeon).", "melt, quench and vibrations of the glass with PET-MAD, on its energy's gradient, 6 runs (102 atoms): 3,363 to 4,327 s each on 4 vCPUs (AMD EPYC).", "r²SCAN relaxation of the glass in our DFT code, 6 runs (102 atoms): 132 to 402 s each on 16 vCPUs (AMD EPYC).", "levels of the glass in our DFT code, once with HSE06 and twice with dielectric-dependent PBE0, 6 runs (102 atoms): 235 to 548 s each on 16 vCPUs (AMD EPYC)."]}